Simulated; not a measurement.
{"formula": "La2YbNiPt2Pb3", "space_group": "Amm2", "property": "electric field gradients and quadrupole couplings", "method": {"name": "r²SCAN", "program": "our DFT code", "known_error": "These runs use our DFT code's usual PAW data, as the ground state did."}, "notes": ["The gradients are for atoms at rest. Vzz is the tensor's principal value of largest size. A coupling is the size of eQVzz/h, for the isotope's tabulated quadrupole moment Q (Stone, IAEA, INDC(NDS)-0833, 2021). A site's number counts its element's sites in the structure's order.", "Spin–orbit coupling is left out, which can move the gradients at and beside Yb, Pt and Pb. In our tests it moved some heavy elements' by next to nothing, and Bi's in Bi₂Se₃ by over half.", "We haven't compared a gradient at Pt, Pb1 and Pb2 with measurement, so the known error doesn't cover it.", "The gradients are those of the magnetic state, whose order, uneven filling of the orbitals or slight distortion can give a site a gradient or an asymmetry that the structure's symmetry forbids. Where it makes a site's atoms differ, the largest is given. An NQR line leaves out the hyperfine field of that order, which would split it.", "The remaining notes are on the crystal's structure and ground state.", "r²SCAN binds trivalent Yb too weakly, by about 0.6 eV for each Yb atom beyond its usual error, and divalent YbCl₂ by 0.4, in our tests against measurement. It also puts Yb's filled 4f levels too high, which narrows the gap of a compound of divalent Yb or closes it."], "caution": "Some of these results are doubtful; see the notes after them.", "values": {"sites": {"La": {"Vzz_1e21_V_per_m2": 4.39, "asymmetry": 0.51, "isotope": "139La", "quadrupole_coupling_size_MHz": 21.9, "highest_NQR_line_MHz": 4.56}, "Yb": {"Vzz_1e21_V_per_m2": null}, "Ni": {"Vzz_1e21_V_per_m2": 2.85, "asymmetry": 0.33, "isotope": "61Ni", "quadrupole_coupling_size_MHz": 11.2, "highest_NQR_line_MHz": 5.69}, "Pt": {"Vzz_1e21_V_per_m2": 33.3, "asymmetry": 0.09, "Vzz_axis": "along a"}, "Pb1": {"Vzz_1e21_V_per_m2": 22.4, "asymmetry": 0.09}, "Pb2": {"Vzz_1e21_V_per_m2": -16.1, "asymmetry": 0.97}}}, "structure": {"cell": {"a": 4.025, "b": 13.533, "c": 7.802}, "sites": [["La", "4d", 0, 0.2072, 0], ["Yb", "2a", 0, 0, 0.3822], ["Ni", "2a", 0, 0, 0.793], ["Pt", "4e", 0.5, 0.1654, 0.2927], ["Pb", "2b", 0.5, 0, 0.0432], ["Pb", "4e", 0.5, 0.1195, 0.6665]], "relaxed_in": "r²SCAN", "starting_structure": "a calculated one from the Open Quantum Materials Database"}, "ground_state": {"method": "r²SCAN", "program": "our DFT code", "energy_above_hull_meV_per_atom": 4, "magnetic_order": "antiferromagnetic", "kind_of_order_is_decided_in_this_method": false}, "notes_on_the_results": {"notes": ["In 10²¹ V/m², Vzz comes out as −3.67 (asymmetry 0.57) at Yb. That isn't given as a value, since the f shell may be partly filled, and this calculation can't be relied on for which of its orbitals are filled.", "By Löwdin's projections in our DFT code, Pt's d orbitals hold 9.05 electrons, and dxy + dx²−y² − (dxz + dyz)/2 − dz² is +0.01, with z along the axis of Vzz. These counts move charge from anions to cations, so they compare only between sites with like neighbours, and to about 0.03 electron. A positive imbalance makes Vzz more positive, but uneven p orbitals, which aren't counted, often outweigh it.", "The gradient at Pt is what is left of large parts that cancel.", "The gradient at Ni is less sure than the known error says. In our repeats of gradients over 0.3 × 10²¹ V/m² that passed our other checks, our DFT code's and VASP's sizes differed by over a quarter at 17 of 48 sites of Ni, against 4% of the sites of most other elements.", "At La, Ni, Pb1 and Pb2, a coarser mesh of k-points may change the gradient by up to a quarter, or by 0.04 × 10²¹ V/m² where it is small.", "Where the asymmetry is near 1, Vzz's sign and axis say little.", "The remaining notes are on the crystal's structure and ground state.", "The magnetic order is undecided, since the lowest states are too close to rank with confidence. DFT often gives a metal weak moments that the real one lacks, so this one's may not be real.", "Spin–orbit coupling takes the ground state's largest spin moment from 0.24 to 0.16 μB."]}, "run_times": {"this_property": ["Our DFT code, r²SCAN single point with electric field gradients (18 atoms, 432 k-points, spin-polarised): 11 min on 16 vCPUs (Intel Xeon).", "Our DFT code, r²SCAN single point with electric field gradients on a coarser k-mesh as a check (18 atoms, 210 k-points, spin-polarised): 8.6 min on 16 vCPUs (Intel Xeon).", "Our DFT code, r²SCAN single point (18 atoms, 240 k-points, spin-polarised): 8.1 min on 32 vCPUs (AMD EPYC).", "Together these used 9.7 vCPU-hours."]}}